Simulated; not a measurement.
{"formula": "Y2NiMnO6", "space_group": "P2_1/c", "property": "shifts of the vibrations at Γ with pressure", "method": {"name": "harmonic modes at Γ, from force constants by displacements in r²SCAN+U, in cells with 2% less and more volume, with the shape and atoms relaxed, in the same magnetic order", "program": "The DFT code, with our own scripts for the modes and their slopes", "known_error": "We haven't tested a magnet's slopes against measurement, but in 14 insulators without moments, half of 62 measured slopes, all under 10 cm⁻¹ per GPa, were met within 0.4."}, "notes": ["A Grüneisen parameter is −d ln ν/d ln V, and a slope is that times the frequency over the bulk modulus, both at zero pressure and 0 K.", "In our tests, two codes' Grüneisen parameters differed by up to 0.15 for lines above 170 cm⁻¹, and mostly by up to 0.4 for those from 90 to 150, and none under 90 was compared. For a line near 90 cm⁻¹ that pressure softens fast, they were −5.9 and −4.4.", "Polar modes are taken at their transverse frequencies.", "The cell's angles change too, so the axes' changes needn't add up to the volume's.", "The remaining notes are on the crystal's structure and ground state.", "In our tests on oxides, the gap in r²SCAN with a U missed measured ones by 0.5 eV on average, and was about as often too wide as too narrow.", "r²SCAN+U can choose the wrong magnetic order, or give one to a crystal that really has none."], "structure": {"cell": {"a": 5.225, "b": 5.543, "c": 9.104, "beta": 124.6}, "sites": [["Y", "4e", 0.2303, 0.0707, 0.7489], ["Ni", "2a", 0, 0, 0], ["Mn", "2d", 0.5, 0, 0.5], ["O", "4e", 0.1515, 0.1874, 0.4488], ["O", "4e", 0.2613, 0.7084, 0.444], ["O", "4e", 0.3637, 0.035, 0.2582]], "relaxed_in": "r²SCAN+U (U = 2.4 eV on Ni and 1.7 eV on Mn)", "starting_structure": "a calculated one from the Materials Project"}, "values": {"highest_mode_slope_cm-1_per_GPa": 5.2, "highest_mode_gruneisen_parameter": 1.56, "least_gruneisen_parameter_of_modes_from_50_cm-1": 0.83, "modes": [{"frequency_cm-1": 109, "symmetry": "Au", "allowed_in": "infrared", "gruneisen_parameter": 2.3, "slope_cm-1_per_GPa": 1.3, "kinetic_energy_and_motion": "Y 70%, O 16%"}, {"frequency_cm-1": 140, "symmetry": "Bg", "allowed_in": "Raman", "gruneisen_parameter": 1.5, "slope_cm-1_per_GPa": 1.1, "kinetic_energy_and_motion": "Y 92%"}, {"frequency_cm-1": 145, "symmetry": "Ag", "allowed_in": "Raman", "gruneisen_parameter": 1.1, "slope_cm-1_per_GPa": 0.8, "kinetic_energy_and_motion": "Y 91%"}, {"frequency_cm-1": 148, "symmetry": "Au", "allowed_in": "infrared", "gruneisen_parameter": 1.6, "slope_cm-1_per_GPa": 1.2, "kinetic_energy_and_motion": "Y 72%"}, {"frequency_cm-1": 164, "symmetry": "Bu", "allowed_in": "infrared", "gruneisen_parameter": 1.4, "slope_cm-1_per_GPa": 1.2, "kinetic_energy_and_motion": "Y 66%, Ni 18%"}, {"frequency_cm-1": 173, "symmetry": "Ag", "allowed_in": "Raman", "gruneisen_parameter": 2.47, "slope_cm-1_per_GPa": 2.2, "kinetic_energy_and_motion": "Y 94%"}, {"frequency_cm-1": 181, "symmetry": "Ag", "allowed_in": "Raman", "gruneisen_parameter": 2.02, "slope_cm-1_per_GPa": 1.9, "kinetic_energy_and_motion": "Y 81%, O 19%"}, {"frequency_cm-1": 183, "symmetry": "Bu", "allowed_in": "infrared", "gruneisen_parameter": 1.37, "slope_cm-1_per_GPa": 1.3, "kinetic_energy_and_motion": "Ni 43%, O 31%, Mn 24%"}, {"frequency_cm-1": 183, "symmetry": "Au", "allowed_in": "infrared", "gruneisen_parameter": 1.44, "slope_cm-1_per_GPa": 1.4, "kinetic_energy_and_motion": "Ni 42%, Y 22%, O 21%"}, {"frequency_cm-1": 190, "symmetry": "Bg", "allowed_in": "Raman", "gruneisen_parameter": 2.35, "slope_cm-1_per_GPa": 2.3, "kinetic_energy_and_motion": "Y 68%, O 32%"}, {"frequency_cm-1": 194, "symmetry": "Bu", "allowed_in": "infrared", "gruneisen_parameter": 2.36, "slope_cm-1_per_GPa": 2.4, "kinetic_energy_and_motion": "Y 49%, Ni 22%, O 19%"}, {"frequency_cm-1": 200, "symmetry": "Bu", "allowed_in": "infrared", "gruneisen_parameter": 1.87, "slope_cm-1_per_GPa": 1.9, "kinetic_energy_and_motion": "Y 48%, Ni 27%, O 18%"}, {"frequency_cm-1": 210, "symmetry": "Au", "allowed_in": "infrared", "gruneisen_parameter": 1.31, "slope_cm-1_per_GPa": 1.4, "kinetic_energy_and_motion": "Ni 70%"}, {"frequency_cm-1": 218, "symmetry": "Bg", "allowed_in": "Raman", "gruneisen_parameter": 1.29, "slope_cm-1_per_GPa": 1.4, "kinetic_energy_and_motion": "Y 94%"}, {"frequency_cm-1": 229, "symmetry": "Au", "allowed_in": "infrared", "gruneisen_parameter": 1.13, "slope_cm-1_per_GPa": 1.3, "kinetic_energy_and_motion": "Ni 44%, Y 31%"}, {"frequency_cm-1": 267, "symmetry": "Bg", "allowed_in": "Raman", "gruneisen_parameter": 1.36, "slope_cm-1_per_GPa": 1.9, "kinetic_energy_and_motion": "O 80%, Y 20%"}, {"frequency_cm-1": 270, "symmetry": "Au", "allowed_in": "infrared", "gruneisen_parameter": 1.84, "slope_cm-1_per_GPa": 2.6, "kinetic_energy_and_motion": "O 50%, Ni 26%, Mn 19%"}, {"frequency_cm-1": 272, "symmetry": "Bu", "allowed_in": "infrared", "gruneisen_parameter": 1.93, "slope_cm-1_per_GPa": 2.7, "kinetic_energy_and_motion": "Ni 56%, O 32%"}, {"frequency_cm-1": 276, "symmetry": "Au", "allowed_in": "infrared", "gruneisen_parameter": 1.99, "slope_cm-1_per_GPa": 2.8, "kinetic_energy_and_motion": "O 44%, Mn 24%, Ni 23%"}, {"frequency_cm-1": 279, "symmetry": "Ag", "allowed_in": "Raman", "gruneisen_parameter": 1.34, "slope_cm-1_per_GPa": 1.9, "kinetic_energy_and_motion": "O 80%, Y 20%"}, {"frequency_cm-1": 292, "symmetry": "Bu", "allowed_in": "infrared", "gruneisen_parameter": 1.94, "slope_cm-1_per_GPa": 2.9, "kinetic_energy_and_motion": "Ni 57%, O 26%, Mn 15%"}, {"frequency_cm-1": 301, "symmetry": "Bu", "allowed_in": "infrared", "gruneisen_parameter": 1.89, "slope_cm-1_per_GPa": 2.9, "kinetic_energy_and_motion": "Ni 30%, O 26%, Y 23%"}, {"frequency_cm-1": 303, "symmetry": "Au", "allowed_in": "infrared", "gruneisen_parameter": 1.9, "slope_cm-1_per_GPa": 3.0, "kinetic_energy_and_motion": "Ni 37%, O 28%, Mn 25%"}, {"frequency_cm-1": 310, "symmetry": "Ag", "allowed_in": "Raman", "gruneisen_parameter": 1.08, "slope_cm-1_per_GPa": 1.7, "kinetic_energy_and_motion": "O 93%"}, {"frequency_cm-1": 312, "symmetry": "Bg", "allowed_in": "Raman", "gruneisen_parameter": 0.83, "slope_cm-1_per_GPa": 1.3, "kinetic_energy_and_motion": "O 95%"}, {"frequency_cm-1": 326, "symmetry": "Au", "allowed_in": "infrared", "gruneisen_parameter": 1.33, "slope_cm-1_per_GPa": 2.2, "kinetic_energy_and_motion": "O 66%, Mn 18%"}, {"frequency_cm-1": 349, "symmetry": "Bg", "allowed_in": "Raman", "gruneisen_parameter": 1.75, "slope_cm-1_per_GPa": 3.1, "kinetic_energy_and_motion": "O 90%"}, {"frequency_cm-1": 350, "symmetry": "Ag", "allowed_in": "Raman", "gruneisen_parameter": 1.01, "slope_cm-1_per_GPa": 1.8, "kinetic_energy_and_motion": "O 98%"}, {"frequency_cm-1": 354, "symmetry": "Bu", "allowed_in": "infrared", "gruneisen_parameter": 0.94, "slope_cm-1_per_GPa": 1.7, "kinetic_energy_and_motion": "O 76%, Mn 18%"}, {"frequency_cm-1": 370, "symmetry": "Au", "allowed_in": "infrared", "gruneisen_parameter": 0.91, "slope_cm-1_per_GPa": 1.7, "kinetic_energy_and_motion": "O 79%"}, {"frequency_cm-1": 389, "symmetry": "Bu", "allowed_in": "infrared", "gruneisen_parameter": 0.88, "slope_cm-1_per_GPa": 1.8, "kinetic_energy_and_motion": "O 76%, Mn 17%"}, {"frequency_cm-1": 409, "symmetry": "Au", "allowed_in": "infrared", "gruneisen_parameter": 1.29, "slope_cm-1_per_GPa": 2.7, "kinetic_energy_and_motion": "O 68%, Mn 24%"}, {"frequency_cm-1": 417, "symmetry": "Bu", "allowed_in": "infrared", "gruneisen_parameter": 1.11, "slope_cm-1_per_GPa": 2.4, "kinetic_energy_and_motion": "O 47%, Mn 42%"}, {"frequency_cm-1": 418, "symmetry": "Bg", "allowed_in": "Raman", "gruneisen_parameter": 1.12, "slope_cm-1_per_GPa": 2.4, "kinetic_energy_and_motion": "O 95%"}, {"frequency_cm-1": 420, "symmetry": "Ag", "allowed_in": "Raman", "gruneisen_parameter": 1.09, "slope_cm-1_per_GPa": 2.4, "kinetic_energy_and_motion": "O 96%"}, {"frequency_cm-1": 432, "symmetry": "Au", "allowed_in": "infrared", "gruneisen_parameter": 1.05, "slope_cm-1_per_GPa": 2.3, "kinetic_energy_and_motion": "O 58%, Mn 40%"}, {"frequency_cm-1": 444, "symmetry": "Bu", "allowed_in": "infrared", "gruneisen_parameter": 1.34, "slope_cm-1_per_GPa": 3.1, "kinetic_energy_and_motion": "O 67%, Mn 31%"}, {"frequency_cm-1": 460, "symmetry": "Bu", "allowed_in": "infrared", "gruneisen_parameter": 1.2, "slope_cm-1_per_GPa": 2.9, "kinetic_energy_and_motion": "O 66%, Mn 30%"}, {"frequency_cm-1": 467, "symmetry": "Ag", "allowed_in": "Raman", "gruneisen_parameter": 1.55, "slope_cm-1_per_GPa": 3.7, "kinetic_energy_and_motion": "O 100%"}, {"frequency_cm-1": 483, "symmetry": "Au", "allowed_in": "infrared", "gruneisen_parameter": 1.28, "slope_cm-1_per_GPa": 3.2, "kinetic_energy_and_motion": "O 83%"}, {"frequency_cm-1": 486, "symmetry": "Ag", "allowed_in": "Raman", "gruneisen_parameter": 1.42, "slope_cm-1_per_GPa": 3.5, "kinetic_energy_and_motion": "O 100%"}, {"frequency_cm-1": 490, "symmetry": "Bg", "allowed_in": "Raman", "gruneisen_parameter": 1.87, "slope_cm-1_per_GPa": 4.7, "kinetic_energy_and_motion": "O 99%; stretches Ni–O"}, {"frequency_cm-1": 507, "symmetry": "Bg", "allowed_in": "Raman", "gruneisen_parameter": 1.18, "slope_cm-1_per_GPa": 3.1, "kinetic_energy_and_motion": "O 99%"}, {"frequency_cm-1": 508, "symmetry": "Au", "allowed_in": "infrared", "gruneisen_parameter": 1.81, "slope_cm-1_per_GPa": 4.8, "kinetic_energy_and_motion": "O 88%; stretches Ni–O"}, {"frequency_cm-1": 515, "symmetry": "Ag", "allowed_in": "Raman", "gruneisen_parameter": 1.84, "slope_cm-1_per_GPa": 4.9, "kinetic_energy_and_motion": "O 100%; stretches Mn–O and Ni–O"}, {"frequency_cm-1": 521, "symmetry": "Ag", "allowed_in": "Raman", "gruneisen_parameter": 1.61, "slope_cm-1_per_GPa": 4.3, "kinetic_energy_and_motion": "O 100%; stretches Mn–O"}, {"frequency_cm-1": 524, "symmetry": "Bu", "allowed_in": "infrared", "gruneisen_parameter": 0.92, "slope_cm-1_per_GPa": 2.5, "kinetic_energy_and_motion": "O 93%"}, {"frequency_cm-1": 527, "symmetry": "Bu", "allowed_in": "infrared", "gruneisen_parameter": 1.89, "slope_cm-1_per_GPa": 5.2, "kinetic_energy_and_motion": "O 89%; stretches Mn–O"}, {"frequency_cm-1": 542, "symmetry": "Au", "allowed_in": "infrared", "gruneisen_parameter": 1.75, "slope_cm-1_per_GPa": 4.9, "kinetic_energy_and_motion": "O 93%; stretches Mn–O and Ni–O"}, {"frequency_cm-1": 547, "symmetry": "Bg", "allowed_in": "Raman", "gruneisen_parameter": 0.98, "slope_cm-1_per_GPa": 2.8, "kinetic_energy_and_motion": "O 100%"}, {"frequency_cm-1": 556, "symmetry": "Au", "allowed_in": "infrared", "gruneisen_parameter": 1.72, "slope_cm-1_per_GPa": 4.9, "kinetic_energy_and_motion": "O 86%; stretches Mn–O"}, {"frequency_cm-1": 564, "symmetry": "Bu", "allowed_in": "infrared", "gruneisen_parameter": 1.75, "slope_cm-1_per_GPa": 5.1, "kinetic_energy_and_motion": "O 92%; stretches Mn–O and Ni–O"}, {"frequency_cm-1": 574, "symmetry": "Bu", "allowed_in": "infrared", "gruneisen_parameter": 2.0, "slope_cm-1_per_GPa": 5.9, "kinetic_energy_and_motion": "O 85%; stretches Mn–O and Ni–O"}, {"frequency_cm-1": 595, "symmetry": "Au", "allowed_in": "infrared", "gruneisen_parameter": 1.55, "slope_cm-1_per_GPa": 4.8, "kinetic_energy_and_motion": "O 73%, Mn 26%; stretches Mn–O"}, {"frequency_cm-1": 607, "symmetry": "Bg", "allowed_in": "Raman", "gruneisen_parameter": 1.58, "slope_cm-1_per_GPa": 5.0, "kinetic_energy_and_motion": "O 99%; stretches Ni–O and Mn–O"}, {"frequency_cm-1": 638, "symmetry": "Bg", "allowed_in": "Raman", "gruneisen_parameter": 1.52, "slope_cm-1_per_GPa": 5.0, "kinetic_energy_and_motion": "O 98%; stretches Mn–O and Ni–O"}, {"frequency_cm-1": 645, "symmetry": "Ag", "allowed_in": "Raman", "gruneisen_parameter": 1.56, "slope_cm-1_per_GPa": 5.2, "kinetic_energy_and_motion": "O 100%; stretches Mn–O and Ni–O"}], "bulk_modulus_GPa": 194, "percent_change_of_axes_for_1_percent_of_volume": {"a": 0.35, "b": 0.31, "c": 0.35}}, "ground_state": {"method": "r²SCAN+U", "program": "dft", "energy_above_hull_meV_per_atom": 0, "magnetic_order": "ferromagnetic"}, "notes_on_the_results": {"notes": ["A separate calculation of its harmonic spectrum, by frozen waves, found no imaginary mode at its own wavevectors."]}, "run_times": {"this_property": ["r²SCAN+U relaxation in a fixed cell, 9 runs (20 atoms, 200 k-points, spin-polarised): from 18 s (1 step) to 48 s (4 steps) on 16 vCPUs (AMD EPYC), summing to 4.9 min.", "r²SCAN+U finite-difference Γ-point phonons with their ground state, 3 runs (20 atoms, 72 k-points, spin-polarised): 6.1 to 10 min each on 16 vCPUs, summing to 24 min.", "Together these used 7.6 vCPU-hours."]}}